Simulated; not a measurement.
{"material": "amorphous SiO₂/largely crystalline HfO₂ with an oxide layer of 75% Sn and 25% Ce", "family": "dipole layers between amorphous silica and largely crystalline hafnia", "design": {"dopant": "Sn", "codopant": "Ce", "share": 25}, "added_cations_1e14_per_cm2": {"Ce": 1.81, "Sn": 5.44}, "method": "Learned potentials made this structure. NEP89 quenched the two films, and PET-MAD relaxed them, and then, with every mass set to 25 u, melted the middle of the stack at 5000 K, held it at 3200 K for 4.5 ps, cooled it to 1400 K in 9 ps and then to 100 K, and relaxed it. r²SCAN at 500 eV (PAW, Γ point, dipole correction) then relaxed it for up to 12 steps, towards 0.12 eV/Å. Atoms tagged 0 stayed where the potentials put them, and those tagged 2 moved as one body. The undoped stacks' and crystalline oxides' values were calculated beforehand in the DFT code, with the same PAW files. A threshold shift is the vacuum step of a blank, which is the same stack with a layer of HfO₂, less this stack's.", "check_against_measurements": "This method missed its check: for six elements, differences between mean shifts were 0.32 V off, where 0.25 was allowed and predicting no change gives 0.44. That supports a large change's direction, and not its size. The other quantities are unchecked. No measured shift was compared for Ce. No measured shift was compared for Sn.", "limits": "There is no silicon channel, gate metal or fixed charge, and the layer was put at the interface by hand. The potentials have no explicit long-range electrostatics. PET-MAD's energies favour large dipoles more than r²SCAN's do, so it probably exaggerates differences between layers. The slab's free faces can set its gap. The melt's height is fixed by an assumed volume for each oxide, which the added thickness mostly repeats.", "note": "This is one small glass. Its step scatters from glass to glass by 0.6 to 1.2 V, depending on the layer, so only the mean of many is a prediction. A state's shares are as the DFT code divides it among the atoms, and another division would give other shares.", "zero_of_the_shifts": "The blank only adds HfO₂ to HfO₂, which should shift nothing, yet its vacuum step lies 0.26 ± 0.05 V from that of the stack with no layer, for an unknown cause. So the zero of these shifts is unsure by about that much, and those from the blank were mostly more negative than the measured ones. This layer's mean shift is negative from the blank and positive from the stack with no layer, so the calculation doesn't show which way it moves a threshold.", "threshold_shift_of_all_cells_V": {"mean": -0.17, "standard_error": 0.061, "cells": 120, "mean_from_the_stack_with_no_layer": 0.108}, "r2SCAN": {"vacuum_step_hafnia_less_silica_eV": -1.088, "slab_gap_eV": 1.741, "highest_filled_state_shares": {"Si": 0.0, "O": 0.95, "Hf": 0.05, "Sn": 0.0, "Ce": 0.0}, "lowest_empty_state_shares": {"Si": 0.0, "O": 0.04, "Hf": 0.0, "Sn": 0.0, "Ce": 0.96}, "threshold_shift_V": -0.778, "largest_force_left_eV_per_angstrom": 0.075, "dopants": {"Ce": {"effective_coordination_number": 4.76, "oxygen_bond_angstrom": 2.205, "share_of_its_oxygens_on_Si": 0.56, "share_of_its_oxygens_on_Hf": 0.22}, "Sn": {"effective_coordination_number": 4.89, "oxygen_bond_angstrom": 2.006, "share_of_its_oxygens_on_Si": 0.57, "share_of_its_oxygens_on_Hf": 0.32}}, "Si_O_Si_bridges": 38, "oxygens_on_one_Si": 20, "O_O_bonds": 0}, "structure_from_the_learned_potentials": {"cell_angstrom": [10.5, 10.5, 30.0], "elements": "Si O O O O Si O Si O O O O O O O O Si O O O O Si Si O Si Si Si Si O O O O O O O O O Si O O O Si Si O O O Si O Si Si Si Si O O Si O O O O O O O Si Si O O Si Si O Si O O O O O O O Hf O O O O O O Hf Hf Hf Hf Hf Hf Hf O O Hf Hf Hf Hf Hf Hf Hf Hf Hf Hf O O O O O Hf O O O Hf O O Hf O O O O O O O O O O O O O Hf O O Hf O O O O O Hf O O O O O O Sn O Ce Sn Ce O Sn O O O O O O O O O O Sn O O Sn Sn O", "tags": "000001100110010111111111100010001000000110111110011101001001010011111110221112121112121112222121111112212212211121221112221222122211222211122112111111111111111111111111", "positions_angstrom": [[9.438, 1.567, 7.634], [3.667, 6.087, 7.794], [10.252, 8.343, 6.014], [7.912, 2.169, 7.787], [0.241, 3.894, 8.915], [9.755, 7.302, 15.651], [4.842, 0.783, 11.555], [0.986, 3.529, 7.542], [6.335, 0.138, 7.549], [4.952, 6.086, 12.326], [5.775, 0.002, 13.879], [3.45, 8.221, 9.317], [4.907, 9.695, 5.657], [0.423, 1.182, 11.585], [9.073, 8.654, 8.513], [9.27, 3.706, 15.931], [1.462, 6.292, 11.065], [6.353, 3.105, 11.73], [0.281, 5.18, 11.222], [1.948, 6.737, 12.508], [0.864, 7.546, 10.211], [5.771, 7.226, 11.494], [8.014, 3.006, 11.846], [0.447, 6.181, 15.795], [9.846, 4.771, 9.965], [6.342, 1.71, 7.904], [2.511, 9.424, 8.727], [1.383, 8.343, 6.217], [1.776, 10.332, 9.8], [2.467, 2.821, 7.664], [5.47, 8.047, 7.597], [5.261, 2.635, 7.088], [3.81, 1.996, 14.227], [9.355, 0.16, 6.854], [1.267, 4.969, 6.868], [10.402, 2.577, 6.778], [9.43, 6.233, 9.254], [3.481, 10.419, 6.069], [10.253, 1.352, 9.028], [3.302, 9.898, 13.131], [5.485, 6.776, 9.901], [2.72, 5.62, 6.547], [2.147, 9.42, 14.165], [8.63, 3.883, 10.586], [6.09, 1.745, 9.475], [5.268, 8.719, 11.849], [8.781, 2.808, 14.674], [7.583, 8.795, 6.268], [6.082, 9.27, 6.733], [5.381, 2.112, 10.843], [4.85, 10.08, 12.647], [9.889, 7.874, 9.66], [2.229, 6.995, 5.783], [9.88, 9.461, 10.594], [9.071, 9.065, 6.925], [2.196, 9.582, 5.498], [9.911, 1.647, 14.281], [1.453, 8.596, 7.823], [3.56, 4.339, 5.881], [7.324, 7.168, 12.044], [3.37, 10.364, 7.709], [9.105, 7.007, 14.182], [4.518, 7.212, 8.606], [3.714, 2.834, 6.567], [8.265, 1.412, 11.81], [4.625, 8.528, 15.781], [7.844, 7.786, 13.505], [5.538, 7.227, 15.712], [0.824, 10.023, 13.504], [0.284, 0.336, 10.208], [4.107, 3.038, 10.465], [3.457, 1.497, 5.638], [0.231, 9.828, 22.475], [3.736, 2.054, 22.683], [6.665, 7.531, 14.603], [8.978, 0.801, 20.694], [5.266, 0.786, 20.316], [7.234, 0.581, 24.064], [5.439, 3.365, 20.917], [7.23, 9.827, 22.477], [5.476, 5.93, 20.713], [7.633, 6.335, 19.53], [0.817, 1.332, 17.572], [5.482, 6.988, 24.495], [7.057, 4.55, 20.314], [3.734, 0.58, 24.062], [4.553, 4.862, 17.155], [7.172, 10.479, 20.253], [2.154, 7.318, 19.176], [1.982, 8.419, 22.96], [8.983, 3.172, 22.979], [8.981, 4.546, 24.448], [1.984, 1.731, 24.499], [8.931, 7.713, 18.87], [5.483, 8.418, 22.959], [10.474, 10.159, 20.47], [1.966, 2.15, 19.009], [5.399, 2.042, 18.431], [5.744, 7.384, 19.307], [3.856, 4.702, 20.401], [3.725, 10.052, 20.352], [7.232, 5.838, 24.074], [3.732, 5.838, 24.073], [5.41, 8.711, 20.882], [8.982, 6.987, 24.494], [5.481, 9.792, 24.426], [8.516, 3.643, 13.264], [1.98, 4.546, 24.448], [5.484, 3.17, 22.98], [5.351, 0.522, 16.845], [6.052, 4.136, 18.574], [1.866, 3.341, 20.786], [0.232, 5.837, 24.072], [2.056, 8.597, 20.693], [3.731, 4.578, 22.494], [0.234, 0.581, 24.063], [7.417, 2.062, 15.06], [7.198, 8.896, 18.951], [10.116, 9.437, 18.576], [0.232, 4.579, 22.493], [5.482, 4.546, 24.448], [7.233, 4.58, 22.493], [2.315, 10.384, 15.579], [0.233, 2.056, 22.684], [8.986, 9.791, 24.427], [1.981, 6.987, 24.493], [4.166, 8.736, 18.798], [3.733, 7.302, 22.678], [0.232, 7.301, 22.676], [8.983, 8.417, 22.96], [0.205, 6.557, 19.179], [9.006, 3.967, 20.677], [1.985, 3.17, 22.979], [8.984, 1.73, 24.501], [7.232, 7.301, 22.677], [7.235, 2.056, 22.685], [8.843, 7.161, 16.967], [7.175, 1.413, 18.862], [0.365, 4.769, 20.334], [5.486, 1.73, 24.502], [1.984, 9.793, 24.428], [10.208, 8.876, 15.63], [9.182, 8.561, 20.827], [3.728, 9.826, 22.475], [5.088, 3.031, 16.512], [0.63, 10.002, 16.91], [3.608, 3.39, 18.786], [2.464, 5.848, 14.394], [0.561, 4.293, 16.554], [1.946, 2.129, 13.536], [0.666, 3.828, 18.513], [5.55, 1.551, 15.124], [1.295, 3.635, 14.808], [5.881, 6.706, 17.24], [2.261, 7.928, 14.709], [1.802, 0.664, 20.379], [4.658, 5.878, 15.301], [8.272, 9.311, 13.256], [2.581, 4.928, 16.647], [2.137, 5.844, 20.625], [3.859, 6.155, 18.794], [2.013, 8.716, 17.61], [3.781, 9.747, 17.035], [2.68, 5.654, 10.211], [3.465, 0.776, 18.479], [3.933, 4.724, 11.371], [9.535, 0.237, 12.848], [2.807, 4.135, 12.86]]}, "structure_after_r2SCAN": {"cell_angstrom": [10.5, 10.5, 30.0], "elements": "Si O O O O Si O Si O O O O O O O O Si O O O O Si Si O Si Si Si Si O O O O O O O O O Si O O O Si Si O O O Si O Si Si Si Si O O Si O O O O O O O Si Si O O Si Si O Si O O O O O O O Hf O O O O O O Hf Hf Hf Hf Hf Hf Hf O O Hf Hf Hf Hf Hf Hf Hf Hf Hf Hf O O O O O Hf O O O Hf O O Hf O O O O O O O O O O O O O Hf O O Hf O O O O O Hf O O O O O O Sn O Ce Sn Ce O Sn O O O O O O O O O O Sn O O Sn Sn O", "tags": "000001100110010111111111100010001000000110111110011101001001010011111110221112121112121112222121111112212212211121221112221222122211222211122112111111111111111111111111", "positions_angstrom": [[9.438, 1.567, 7.634], [3.667, 6.087, 7.794], [10.252, 8.343, 6.014], [7.912, 2.169, 7.787], [0.241, 3.894, 8.915], [9.531, 7.11, 15.567], [4.839, 0.536, 11.463], [0.986, 3.529, 7.542], [6.335, 0.138, 7.549], [4.968, 5.774, 12.204], [5.597, -0.232, 13.85], [3.45, 8.221, 9.317], [4.907, 9.695, 5.657], [0.409, 1.164, 11.589], [9.073, 8.654, 8.513], [9.065, 3.409, 15.878], [1.454, 6.243, 10.982], [6.338, 2.899, 11.739], [0.222, 5.197, 11.225], [2.128, 6.614, 12.368], [0.851, 7.547, 10.214], [5.701, 7.007, 11.44], [7.997, 2.842, 11.755], [0.205, 5.974, 15.757], [9.81, 4.745, 9.96], [6.342, 1.71, 7.904], [2.511, 9.424, 8.727], [1.383, 8.343, 6.217], [1.761, 10.32, 9.803], [2.467, 2.821, 7.664], [5.47, 8.047, 7.597], [5.261, 2.635, 7.088], [3.683, 1.812, 14.031], [9.355, 0.16, 6.854], [1.267, 4.969, 6.868], [10.402, 2.577, 6.778], [9.43, 6.233, 9.254], [3.481, 10.419, 6.069], [10.253, 1.352, 9.028], [3.151, 9.68, 13.01], [5.465, 6.682, 9.834], [2.72, 5.62, 6.547], [1.969, 9.201, 14.019], [8.606, 3.812, 10.55], [6.045, 1.729, 9.459], [5.146, 8.463, 11.86], [8.632, 2.53, 14.589], [7.583, 8.795, 6.268], [6.082, 9.27, 6.733], [5.331, 1.944, 10.862], [4.721, 9.855, 12.582], [9.874, 7.848, 9.652], [2.229, 6.995, 5.783], [9.849, 9.469, 10.613], [9.071, 9.065, 6.925], [2.196, 9.582, 5.498], [9.701, 1.289, 14.273], [1.453, 8.596, 7.823], [3.56, 4.339, 5.881], [7.253, 6.974, 11.958], [3.37, 10.364, 7.709], [8.917, 6.795, 14.091], [4.518, 7.212, 8.606], [3.714, 2.834, 6.567], [8.273, 1.249, 11.618], [4.368, 8.335, 15.648], [7.673, 7.603, 13.43], [5.298, 7.042, 15.576], [0.656, 9.725, 13.284], [0.277, 0.341, 10.203], [4.002, 2.823, 10.562], [3.457, 1.497, 5.638], [-0.061, 9.643, 22.326], [3.444, 1.869, 22.534], [6.452, 7.339, 14.487], [8.692, 0.612, 20.564], [4.981, 0.596, 20.175], [6.942, 0.397, 23.914], [5.158, 3.181, 20.752], [6.938, 9.643, 22.327], [5.187, 5.747, 20.572], [7.351, 6.164, 19.389], [0.593, 1.205, 17.366], [5.19, 6.804, 24.345], [6.783, 4.38, 20.169], [3.442, 0.395, 23.913], [4.326, 4.662, 17.028], [6.887, 10.279, 20.129], [1.866, 7.124, 19.03], [1.69, 8.234, 22.81], [8.691, 2.987, 22.83], [8.689, 4.361, 24.299], [1.692, 1.547, 24.35], [8.641, 7.55, 18.731], [5.191, 8.234, 22.81], [10.188, 9.981, 20.327], [1.708, 1.976, 18.862], [5.141, 1.851, 18.328], [5.46, 7.202, 19.172], [3.566, 4.522, 20.263], [3.434, 9.866, 20.206], [6.94, 5.653, 23.924], [3.44, 5.654, 23.924], [5.124, 8.53, 20.734], [8.69, 6.802, 24.345], [5.189, 9.608, 24.277], [8.553, 3.397, 13.182], [1.688, 4.361, 24.299], [5.192, 2.986, 22.831], [5.095, 0.321, 16.735], [5.798, 3.952, 18.423], [1.589, 3.168, 20.639], [-0.06, 5.653, 23.923], [1.773, 8.417, 20.533], [3.438, 4.394, 22.345], [-0.059, 0.397, 23.913], [7.185, 1.916, 14.868], [6.91, 8.717, 18.808], [9.817, 9.296, 18.413], [-0.061, 4.395, 22.344], [5.19, 4.362, 24.298], [6.941, 4.395, 22.344], [2.089, 10.206, 15.406], [-0.059, 1.872, 22.534], [8.693, 9.606, 24.278], [1.689, 6.803, 24.343], [3.886, 8.552, 18.647], [3.441, 7.117, 22.528], [-0.06, 7.116, 22.526], [8.691, 8.232, 22.81], [-0.085, 6.387, 19.049], [8.727, 3.796, 20.535], [1.692, 2.986, 22.83], [8.692, 1.546, 24.352], [6.94, 7.116, 22.527], [6.942, 1.871, 22.536], [8.559, 6.983, 16.834], [6.909, 1.219, 18.736], [0.08, 4.6, 20.201], [5.193, 1.546, 24.352], [1.692, 9.608, 24.278], [9.973, 8.684, 15.501], [8.894, 8.383, 20.675], [3.436, 9.642, 22.325], [4.858, 2.83, 16.376], [0.352, 9.863, 16.755], [3.35, 3.206, 18.644], [2.21, 5.643, 14.326], [0.33, 4.06, 16.44], [1.766, 1.922, 13.431], [0.414, 3.652, 18.392], [5.352, 1.35, 15.026], [1.036, 3.417, 14.685], [5.627, 6.522, 17.106], [1.988, 7.727, 14.622], [1.507, 0.484, 20.214], [4.402, 5.697, 15.166], [8.089, 9.13, 13.169], [2.342, 4.687, 16.507], [1.854, 5.678, 20.482], [3.576, 5.962, 18.643], [1.728, 8.581, 17.484], [3.513, 9.561, 16.895], [2.58, 5.493, 10.08], [3.192, 0.594, 18.334], [3.735, 4.555, 11.342], [9.402, -0.004, 12.712], [2.574, 3.959, 12.788]]}, "run_times": ["melt and quench of 2 cells with the learned potential PET-MAD, 64 runs (168 atoms): 2,030 to 7,468 s each on 4 vCPUs (AMD EPYC, Intel Xeon).", "r²SCAN relaxation, 128 runs (168 atoms): 374 to 7,427 s each on 16 vCPUs (AMD EPYC, Intel Xeon).", "HSE06 single point, 3 runs (168 atoms): 549 to 1,929 s each on 16 vCPUs (AMD EPYC, Intel Xeon)."]}